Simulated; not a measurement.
{"material": "Ta₃Sb on SiGe(001)", "family": "metallic compounds on silicon and germanium", "design": {"semiconductor": "SiGe", "face": "(001)", "contact": "Ta3Sb"}, "name": "Ta₃Sb on SiGe(001)", "semiconductor": "SiGe", "semiconductor_face": "(001)", "contact": "Ta3Sb", "contact_structure": "relaxed from COD 1538657", "contact_space_group": "Pm-3n", "spin": "none, so any magnetic order is left out", "terminating_element": null, "segregated_element": null, "method": "Periodic cells of alternating semiconductor and contact, each with two interfaces and its own orientation of the contact, which takes the strain. The learned potential PET-MAD chose each cell's endings and arrangement. Our DFT code then relaxed all but the semiconductor's middle in r²SCAN (PAW, 480 eV). A barrier joins r²SCAN's Fermi level to the bulk's HSE06 band edges through the electrostatic potential in that middle, with spin–orbit coupling in the valence edge. It and the interface energy are means of the cell's two interfaces. The interface energy is against the bulk semiconductor and the strained contact, whose strain energy is the learned potential's, at the chemical potentials given, which are in the middle of any range that is left free, and against the pure element for any added atoms. That with no reservoir has each cell at the potentials that favour it least, of those that the two crystals allow. A relaxation has settled once its forces are under 0.12 eV/Å and the next step promises under 0.03 eV, or once they are under 0.35 eV/Å and two steps have gained under 0.03 eV.", "check_against_measurements": {"summary": "This method failed its comparison with measurements on such contacts. Against published barriers of 12 compound contacts on Si and Ge, half of them sputtered nitrides and most with one reading, it was 0.30 eV off (root mean square). The difference between two contacts was 0.36 eV off, which is worse than the 0.26 eV of predicting none, and had the right sign in only 7 of 18 pairs that differ by 0.2 eV or more. Three of the nitrides, including the worst miss, had an amorphous layer at the interface, which the calculation lacks, but it fails without them too. SiGe and interface energies are unchecked. So these values are this method's, and aren't known to be a real contact's.", "properties": {}}, "notes": ["every interface is clean and at 0 K; the search lets the outer 3 to 4 Å of each crystal mix, which for a reactive metal can take up most or all of the contact, as that may be only 11 Å thick", "the search is short and can miss the lowest arrangement, and the barriers have no image lowering or band bending", "the k-mesh is shifted to leave out the zone's centre, so states at a band's very edge aren't sampled; a negative barrier means that the Fermi level lies in the band, and its size is rough", "VASP supplied the band edges' small steps from the k-mesh to the true extrema, and the spin–orbit shift", "SiGe is an ordered crystal, which stands for the alloy with equal parts"], "caution": "Some of these results are doubtful; see the notes after them.", "electron_barrier_eV": 0.75, "hole_barrier_eV": 0.28, "hse06_band_gap_eV": 1.03, "interface_energy_J_per_m2": 0.7, "interface_energy_with_no_reservoir_J_per_m2": 0.77, "values_are": "means over the cells", "cells_without_a_result": 0, "barrier_standard_error_eV": 0.1, "barrier_standard_error_is": "from the 0.14 eV by which such a contact's cells usually scatter", "chemical_potentials_against_the_elements_eV": {"Si": 0.01, "Ge": 0.01, "Ta": -0.1, "Sb": -0.34}, "cells": [{"contact_face": "(100)", "contact_strains_percent": [5.2, 5.2], "area_angstrom2": 61.5, "formula": "Ge32Sb14Si40Ta40", "electron_barrier_eV": 0.73, "hole_barrier_eV": 0.31, "interface_energy_J_per_m2": 0.7, "k_mesh": [4, 4, 1], "largest_force_eV_per_angstrom": 0.07, "relaxation_settled": true, "thickest_mixed_layer_angstrom": 0.0, "contact_atoms": 54, "contact_atoms_over_3.6_angstrom_from_the_semiconductors": 38, "structure_from_the_learned_potential": {"lattice_angstrom": [[7.841, 0.0, 0.0], [0.0, 7.841, 0.0], [-0.163, 0.156, 41.689]], "species": ["Sb", "Sb", "Ta", "Ta", "Ta", "Ta", "Ta", "Ta", "Ta", "Ta", "Ta", "Ta", "Sb", "Sb", "Si", "Si", "Si", "Si", "Si", "Si", "Ge", "Ge", "Ge", "Ge", "Si", "Si", "Si", "Si", "Ge", "Ge", "Ge", "Ge", "Si", "Si", "Si", "Si", "Ge", "Ge", "Ge", "Ge", "Si", "Si", "Si", "Si", "Ge", "Ge", "Ge", "Ge", "Si", "Si", "Si", "Si", "Ge", "Ge", "Ge", "Ge", "Si", "Si", "Si", "Si", "Ge", "Ge", "Ge", "Ge", "Si", "Si", "Si", "Si", "Ge", "Ge", "Ge", "Ge", "Si", "Si", "Si", "Si", "Ge", "Ge", "Ge", "Ge", "Si", "Si", "Si", "Si", "Si", "Si", "Sb", "Sb", "Ta", "Ta", "Ta", "Ta", "Ta", "Ta", "Ta", "Ta", "Ta", "Ta", "Sb", "Sb", "Ta", "Ta", "Ta", "Ta", "Sb", "Sb", "Ta", "Ta", "Ta", "Ta", "Sb", "Sb", "Ta", "Ta", "Ta", "Ta", "Ta", "Ta", "Ta", "Ta", "Sb", "Sb", "Ta", "Ta", "Ta", "Ta"], "cartesian_positions_angstrom": [[6.049, 1.968, -16.473], [2.128, 5.888, -16.473], [1.158, 2.99, -16.427], [5.078, 6.91, -16.427], [7.042, 4.931, -16.42], [3.121, 1.01, -16.42], [0.241, 0.078, -14.884], [4.162, 3.998, -14.884], [7.076, 3.031, -14.07], [3.156, 6.951, -14.07], [5.102, 0.998, -13.909], [1.181, 4.919, -13.909], [6.097, 6.001, -13.855], [2.176, 2.08, -13.855], [7.215, 0.929, -12.439], [3.294, 4.85, -12.439], [5.064, 3.246, -12.378], [1.144, 7.167, -12.378], [3.581, 7.824, -11.709], [7.501, 3.903, -11.709], [4.009, 1.994, -10.497], [0.089, 5.914, -10.497], [3.909, 5.92, -10.339], [7.829, 1.999, -10.339], [2.015, 2.009, -9.088], [5.936, 5.93, -9.088], [1.954, 5.841, -8.988], [5.875, 1.92, -8.988], [5.888, 3.942, -7.677], [1.968, 0.022, -7.677], [1.952, 3.902, -7.601], [5.872, 7.822, -7.6], [3.936, 3.927, -6.25], [3.9, -0.004, -6.24], [-0.02, 3.917, -6.241], [0.016, 0.006, -6.25], [3.921, 5.881, -4.852], [3.921, 1.96, -4.852], [0.0, 5.881, -4.852], [0.0, 1.96, -4.852], [5.881, 1.96, -3.465], [5.881, 5.881, -3.465], [1.96, 1.96, -3.465], [1.96, 5.881, -3.465], [5.881, 3.921, -2.079], [5.881, 0.0, -2.079], [1.96, 3.921, -2.079], [1.96, 0.0, -2.079], [0.0, 0.0, -0.693], [0.0, 3.921, -0.693], [3.921, 0.0, -0.693], [3.921, 3.921, -0.693], [0.0, 1.96, 0.693], [0.0, 5.881, 0.693], [3.921, 1.96, 0.693], [3.921, 5.881, 0.693], [1.96, 5.881, 2.079], [1.96, 1.96, 2.079], [5.881, 5.881, 2.079], [5.881, 1.96, 2.079], [1.96, 0.0, 3.465], [1.96, 3.921, 3.465], [5.881, 0.0, 3.465], [5.881, 3.921, 3.465], [3.921, 3.921, 4.852], [3.921, 0.0, 4.852], [7.841, 3.921, 4.852], [7.841, 0.0, 4.852], [3.942, 5.887, 6.271], [3.898, 1.953, 6.222], [7.818, 5.874, 6.222], [7.862, 1.966, 6.271], [5.845, 1.954, 7.594], [1.925, 5.874, 7.594], [5.918, 5.937, 7.697], [1.998, 2.017, 7.696], [5.908, 3.907, 8.946], [1.988, 7.828, 8.946], [5.909, 0.088, 9.108], [1.988, 4.008, 9.108], [7.814, 3.591, 10.315], [3.893, 7.512, 10.315], [3.228, 5.072, 10.989], [7.149, 1.151, 10.989], [4.831, 3.303, 11.042], [0.91, 7.224, 11.042], [5.985, 6.105, 12.464], [2.064, 2.184, 12.464], [4.901, 1.189, 12.514], [0.98, 5.11, 12.514], [3.013, 7.086, 12.673], [6.933, 3.166, 12.673], [0.061, 0.247, 13.491], [3.982, 4.168, 13.491], [4.913, 7.048, 15.029], [0.992, 3.127, 15.029], [2.972, 1.163, 15.035], [6.893, 5.083, 15.036], [1.952, 6.054, 15.078], [5.872, 2.133, 15.078], [3.956, 4.133, 16.226], [0.036, 0.212, 16.226], [6.906, 3.155, 17.589], [2.985, 7.076, 17.589], [1.993, 2.168, 17.581], [5.914, 6.088, 17.581], [4.916, 1.168, 17.601], [0.996, 5.088, 17.601], [3.955, 4.121, 18.846], [0.035, 0.2, 18.846], [5.917, 2.164, 20.148], [1.997, 6.085, 20.148], [4.919, 7.073, 20.149], [0.998, 3.152, 20.15], [2.983, 1.17, 20.149], [6.904, 5.09, 20.149], [3.955, 4.122, 21.453], [0.034, 0.202, 21.453], [6.906, 3.157, 22.705], [2.985, 7.078, 22.705], [1.996, 2.166, 22.717], [5.917, 6.087, 22.717], [4.918, 1.169, 22.698], [0.998, 5.089, 22.698], [3.966, 4.127, 24.071], [0.045, 0.207, 24.071]]}, "structure_relaxed_in_r2scan": {"lattice_angstrom": [[7.841, 0.0, 0.0], [0.0, 7.841, 0.0], [-0.173, 0.151, 41.695]], "species": ["Sb", "Sb", "Ta", "Ta", "Ta", "Ta", "Ta", "Ta", "Ta", "Ta", "Ta", "Ta", "Sb", "Sb", "Si", "Si", "Si", "Si", "Si", "Si", "Ge", "Ge", "Ge", "Ge", "Si", "Si", "Si", "Si", "Ge", "Ge", "Ge", "Ge", "Si", "Si", "Si", "Si", "Ge", "Ge", "Ge", "Ge", "Si", "Si", "Si", "Si", "Ge", "Ge", "Ge", "Ge", "Si", "Si", "Si", "Si", "Ge", "Ge", "Ge", "Ge", "Si", "Si", "Si", "Si", "Ge", "Ge", "Ge", "Ge", "Si", "Si", "Si", "Si", "Ge", "Ge", "Ge", "Ge", "Si", "Si", "Si", "Si", "Ge", "Ge", "Ge", "Ge", "Si", "Si", "Si", "Si", "Si", "Si", "Sb", "Sb", "Ta", "Ta", "Ta", "Ta", "Ta", "Ta", "Ta", "Ta", "Ta", "Ta", "Sb", "Sb", "Ta", "Ta", "Ta", "Ta", "Sb", "Sb", "Ta", "Ta", "Ta", "Ta", "Sb", "Sb", "Ta", "Ta", "Ta", "Ta", "Ta", "Ta", "Ta", "Ta", "Sb", "Sb", "Ta", "Ta", "Ta", "Ta"], "cartesian_positions_angstrom": [[6.062, 1.964, -16.487], [2.142, 5.885, -16.487], [1.179, 3.008, -16.461], [5.1, 6.928, -16.461], [7.051, 4.884, -16.46], [3.131, 0.964, -16.46], [0.244, 0.101, -14.867], [4.165, 4.022, -14.867], [7.073, 3.048, -14.055], [3.152, 6.968, -14.055], [5.131, 0.979, -13.907], [1.211, 4.899, -13.907], [6.131, 5.988, -13.936], [2.21, 2.067, -13.936], [7.223, 0.934, -12.438], [3.303, 4.855, -12.438], [5.058, 3.217, -12.375], [1.138, 7.137, -12.375], [3.592, 7.812, -11.696], [7.513, 3.892, -11.696], [4.0, 1.975, -10.505], [0.08, 5.895, -10.505], [3.909, 5.902, -10.34], [7.829, 1.982, -10.34], [2.014, 2.021, -9.08], [5.936, 5.942, -9.079], [1.954, 5.834, -8.989], [5.875, 1.913, -8.989], [5.894, 3.94, -7.686], [1.975, 0.02, -7.687], [1.94, 3.904, -7.595], [5.86, 7.825, -7.593], [3.935, 3.928, -6.257], [3.897, -0.004, -6.236], [-0.023, 3.916, -6.237], [0.016, 0.008, -6.258], [3.921, 5.881, -4.852], [3.921, 1.96, -4.852], [0.0, 5.881, -4.852], [0.0, 1.96, -4.852], [5.881, 1.96, -3.465], [5.881, 5.881, -3.465], [1.96, 1.96, -3.465], [1.96, 5.881, -3.465], [5.881, 3.921, -2.079], [5.881, 0.0, -2.079], [1.96, 3.921, -2.079], [1.96, 0.0, -2.079], [0.0, 0.0, -0.693], [0.0, 3.921, -0.693], [3.921, 0.0, -0.693], [3.921, 3.921, -0.693], [0.0, 1.96, 0.693], [0.0, 5.881, 0.693], [3.921, 1.96, 0.693], [3.921, 5.881, 0.693], [1.96, 5.881, 2.079], [1.96, 1.96, 2.079], [5.881, 5.881, 2.079], [5.881, 1.96, 2.079], [1.96, 0.0, 3.465], [1.96, 3.921, 3.465], [5.881, 0.0, 3.465], [5.881, 3.921, 3.465], [3.921, 3.921, 4.852], [3.921, 0.0, 4.852], [7.841, 3.921, 4.852], [7.841, 0.0, 4.852], [3.936, 5.894, 6.276], [3.9, 1.948, 6.215], [7.821, 5.869, 6.215], [7.856, 1.974, 6.276], [5.837, 1.958, 7.595], [1.917, 5.878, 7.595], [5.927, 5.936, 7.685], [2.006, 2.015, 7.685], [5.893, 3.911, 8.947], [1.973, 7.832, 8.947], [5.885, 0.081, 9.109], [1.964, 4.002, 9.109], [7.802, 3.599, 10.303], [3.882, 7.519, 10.303], [3.203, 5.059, 10.981], [7.124, 1.138, 10.981], [4.84, 3.303, 11.042], [0.92, 7.223, 11.042], [5.974, 6.132, 12.541], [2.054, 2.211, 12.541], [4.885, 1.211, 12.512], [0.965, 5.132, 12.512], [3.034, 7.073, 12.659], [6.955, 3.153, 12.659], [0.087, 0.246, 13.471], [4.008, 4.166, 13.471], [4.869, 7.051, 15.065], [0.948, 3.13, 15.065], [2.992, 1.179, 15.066], [6.913, 5.1, 15.066], [1.949, 6.062, 15.091], [5.87, 2.142, 15.091], [3.968, 4.153, 16.23], [0.047, 0.232, 16.23], [6.92, 3.159, 17.593], [3.0, 7.08, 17.593], [2.003, 2.176, 17.606], [5.924, 6.097, 17.606], [4.904, 1.168, 17.6], [0.983, 5.088, 17.6], [3.96, 4.13, 18.842], [0.039, 0.21, 18.842], [5.913, 2.16, 20.149], [1.992, 6.081, 20.149], [4.907, 7.077, 20.148], [0.986, 3.156, 20.148], [2.988, 1.155, 20.15], [6.908, 5.075, 20.15], [3.961, 4.127, 21.457], [0.04, 0.206, 21.456], [6.909, 3.167, 22.706], [2.988, 7.088, 22.706], [2.006, 2.17, 22.692], [5.926, 6.091, 22.692], [4.918, 1.151, 22.698], [0.997, 5.071, 22.698], [3.982, 4.134, 24.068], [0.062, 0.214, 24.068]]}}, {"contact_face": "(210)", "contact_strains_percent": [5.2, -5.9], "area_angstrom2": 61.5, "formula": "Ge33Sb9Si35Ta34", "electron_barrier_eV": 0.78, "hole_barrier_eV": 0.26, "interface_energy_J_per_m2": 0.7, "rough_electron_barriers_at_the_semiconductors_upper_and_lower_faces_from_the_field_in_its_middle_eV": [0.86, 0.69], "k_mesh": [6, 2, 1], "largest_force_eV_per_angstrom": 0.076, "relaxation_settled": true, "thickest_mixed_layer_angstrom": 1.6, "contact_atoms": 43, "contact_atoms_over_3.6_angstrom_from_the_semiconductors": 19, "structure_from_the_learned_potential": {"lattice_angstrom": [[3.921, 3.921, 0.0], [-7.841, 7.841, 0.0], [1.606, -4.434, 36.267]], "species": ["Ta", "Ta", "Sb", "Ta", "Ta", "Ta", "Si", "Ta", "Ta", "Ta", "Sb", "Ta", "Ta", "Si", "Ge", "Si", "Ge", "Ge", "Ge", "Si", "Si", "Si", "Si", "Ge", "Ge", "Ge", "Ge", "Si", "Si", "Si", "Si", "Ge", "Ge", "Ge", "Ge", "Si", "Si", "Si", "Si", "Ge", "Ge", "Ge", "Ge", "Si", "Si", "Si", "Si", "Ge", "Ge", "Ge", "Ge", "Si", "Si", "Si", "Si", "Ge", "Ge", "Ge", "Ge", "Si", "Si", "Si", "Si", "Ge", "Ge", "Ge", "Ge", "Si", "Si", "Si", "Si", "Ge", "Ge", "Ge", "Ge", "Si", "Si", "Si", "Ge", "Ta", "Sb", "Ta", "Ta", "Ta", "Ta", "Si", "Ta", "Ta", "Ta", "Ta", "Ta", "Sb", "Ta", "Sb", "Ta", "Ta", "Ta", "Ta", "Sb", "Ta", "Ta", "Sb", "Ta", "Ta", "Ta", "Ta", "Sb", "Ta", "Ta", "Sb", "Ta"], "cartesian_positions_angstrom": [[-0.074, 2.628, -15.156], [-3.077, 3.596, -15.095], [-5.044, 5.572, -15.128], [1.866, 4.602, -15.061], [-7.072, 7.614, -14.992], [-2.28, 6.674, -14.508], [-5.416, 9.908, -14.161], [-0.388, 5.315, -13.187], [-3.013, 9.252, -12.964], [-4.972, 7.356, -12.815], [-1.647, 2.754, -12.757], [3.487, 4.13, -12.636], [-4.119, 4.369, -12.611], [-2.437, 6.881, -11.976], [-5.105, 9.674, -11.351], [-6.733, 6.899, -10.858], [-0.087, 5.866, -10.612], [-0.141, 1.453, -10.322], [-3.855, 5.524, -10.301], [1.87, 1.931, -9.09], [1.812, 5.879, -9.08], [-1.887, 5.885, -9.027], [-5.78, 5.99, -8.959], [1.92, 3.917, -7.698], [-1.947, 3.904, -7.644], [-1.993, 7.86, -7.66], [-5.823, 7.906, -7.575], [3.906, 3.922, -6.276], [0.0, 3.901, -6.244], [-3.929, 3.93, -6.267], [-3.893, 7.856, -6.206], [0.0, 1.96, -4.852], [0.0, 5.881, -4.852], [-3.921, 5.881, -4.852], [-3.921, 9.802, -4.852], [-1.96, 9.802, -3.465], [1.96, 1.96, -3.465], [-1.96, 1.96, -3.465], [-1.96, 5.881, -3.465], [-5.881, 7.841, -2.079], [1.96, 3.921, -2.079], [-1.96, 3.921, -2.079], [-1.96, 7.841, -2.079], [-3.921, 3.921, -0.693], [-3.921, 7.841, -0.693], [3.921, 3.921, -0.693], [0.0, 3.921, -0.693], [-3.921, 5.881, 0.693], [-3.921, 9.802, 0.693], [0.0, 1.96, 0.693], [0.0, 5.881, 0.693], [-1.96, 1.96, 2.079], [-1.96, 5.881, 2.079], [-5.881, 5.881, 2.079], [1.96, 1.96, 2.079], [-1.96, 3.921, 3.465], [-1.96, 7.841, 3.465], [-5.881, 7.841, 3.465], [1.96, 3.921, 3.465], [3.921, 3.921, 4.852], [0.0, 3.921, 4.852], [0.0, 7.841, 4.852], [-3.921, 7.841, 4.852], [-0.007, 1.992, 6.252], [0.034, 5.874, 6.271], [-3.919, 5.882, 6.235], [-3.962, 9.773, 6.22], [-5.92, 5.93, 7.587], [-1.954, 5.83, 7.654], [-5.898, 9.778, 7.665], [1.993, 5.896, 7.75], [-1.923, 7.871, 8.916], [2.403, 3.872, 9.032], [-6.381, 7.832, 9.087], [-1.901, 3.93, 9.238], [-4.114, 7.286, 9.67], [0.31, 5.002, 9.806], [-3.864, 5.271, 10.799], [0.51, 1.394, 11.455], [-2.204, 7.633, 11.545], [-4.055, 9.853, 11.591], [1.825, 3.977, 11.637], [0.65, 6.764, 11.744], [-1.333, 4.799, 11.836], [-5.431, 7.265, 12.006], [-1.008, 2.341, 13.128], [-3.913, 5.546, 13.37], [3.761, 3.827, 13.937], [-6.041, 9.685, 13.948], [0.821, 4.647, 13.998], [-3.11, 8.652, 13.954], [-1.132, 6.693, 14.059], [-2.345, 3.963, 14.654], [-5.465, 7.106, 15.124], [-0.724, 2.357, 15.773], [0.018, 5.509, 16.413], [-2.908, 6.493, 16.385], [-0.95, 8.454, 16.399], [2.026, 3.536, 16.371], [-3.833, 9.382, 16.362], [-7.009, 8.645, 17.018], [-2.299, 3.916, 17.606], [-5.403, 7.027, 18.115], [-4.658, 10.214, 18.771], [0.282, 3.303, 18.788], [2.239, 5.259, 18.782], [-2.681, 8.214, 18.782], [-0.701, 6.235, 18.812], [-3.866, 5.491, 19.406], [-6.931, 8.574, 19.994], [-2.285, 3.878, 20.569]]}, "structure_relaxed_in_r2scan": {"lattice_angstrom": [[3.921, 3.921, 0.0], [-7.841, 7.841, 0.0], [1.519, -4.433, 36.258]], "species": ["Ta", "Ta", "Sb", "Ta", "Ta", "Ta", "Si", "Ta", "Ta", "Ta", "Sb", "Ta", "Ta", "Si", "Ge", "Si", "Ge", "Ge", "Ge", "Si", "Si", "Si", "Si", "Ge", "Ge", "Ge", "Ge", "Si", "Si", "Si", "Si", "Ge", "Ge", "Ge", "Ge", "Si", "Si", "Si", "Si", "Ge", "Ge", "Ge", "Ge", "Si", "Si", "Si", "Si", "Ge", "Ge", "Ge", "Ge", "Si", "Si", "Si", "Si", "Ge", "Ge", "Ge", "Ge", "Si", "Si", "Si", "Si", "Ge", "Ge", "Ge", "Ge", "Si", "Si", "Si", "Si", "Ge", "Ge", "Ge", "Ge", "Si", "Si", "Si", "Ge", "Ta", "Sb", "Ta", "Ta", "Ta", "Ta", "Si", "Ta", "Ta", "Ta", "Ta", "Ta", "Sb", "Ta", "Sb", "Ta", "Ta", "Ta", "Ta", "Sb", "Ta", "Ta", "Sb", "Ta", "Ta", "Ta", "Ta", "Sb", "Ta", "Ta", "Sb", "Ta"], "cartesian_positions_angstrom": [[-0.045, 2.588, -15.113], [-3.013, 3.574, -15.089], [-5.015, 5.505, -15.099], [1.918, 4.537, -15.069], [-7.035, 7.555, -14.928], [-2.264, 6.558, -14.471], [-5.351, 9.836, -14.142], [-0.305, 5.232, -13.146], [-2.929, 9.202, -12.866], [-4.875, 7.276, -12.756], [-1.64, 2.69, -12.755], [3.428, 4.069, -12.609], [-3.993, 4.343, -12.6], [-2.308, 6.825, -11.957], [-5.028, 9.557, -11.239], [-6.727, 6.964, -10.844], [-0.082, 5.741, -10.577], [-0.153, 1.381, -10.287], [-3.889, 5.557, -10.327], [1.832, 1.907, -9.049], [1.811, 5.882, -9.056], [-1.918, 5.895, -9.035], [-5.795, 6.005, -8.95], [1.908, 3.907, -7.68], [-1.963, 3.918, -7.636], [-2.004, 7.865, -7.666], [-5.835, 7.892, -7.527], [3.889, 3.921, -6.256], [-0.019, 3.901, -6.236], [-3.939, 3.936, -6.266], [-3.891, 7.852, -6.191], [0.0, 1.96, -4.852], [0.0, 5.881, -4.852], [-3.921, 5.881, -4.852], [-3.921, 9.802, -4.852], [-1.96, 9.802, -3.465], [1.96, 1.96, -3.465], [-1.96, 1.96, -3.465], [-1.96, 5.881, -3.465], [-5.881, 7.841, -2.079], [1.96, 3.921, -2.079], [-1.96, 3.921, -2.079], [-1.96, 7.841, -2.079], [-3.921, 3.921, -0.693], [-3.921, 7.841, -0.693], [3.921, 3.921, -0.693], [0.0, 3.921, -0.693], [-3.921, 5.881, 0.693], [-3.921, 9.802, 0.693], [0.0, 1.96, 0.693], [0.0, 5.881, 0.693], [-1.96, 1.96, 2.079], [-1.96, 5.881, 2.079], [-5.881, 5.881, 2.079], [1.96, 1.96, 2.079], [-1.96, 3.921, 3.465], [-1.96, 7.841, 3.465], [-5.881, 7.841, 3.465], [1.96, 3.921, 3.465], [3.921, 3.921, 4.852], [0.0, 3.921, 4.852], [0.0, 7.841, 4.852], [-3.921, 7.841, 4.852], [0.017, 1.986, 6.23], [0.024, 5.877, 6.259], [-3.908, 5.881, 6.23], [-3.942, 9.779, 6.237], [-5.888, 5.942, 7.622], [-1.954, 5.807, 7.659], [-5.892, 9.787, 7.673], [2.012, 5.894, 7.671], [-1.953, 7.862, 8.921], [2.348, 3.911, 9.01], [-6.435, 7.864, 9.12], [-1.901, 3.877, 9.216], [-4.169, 7.193, 9.581], [0.269, 4.998, 9.799], [-3.966, 5.258, 10.807], [0.475, 1.429, 11.528], [-2.309, 7.593, 11.543], [-4.031, 9.92, 11.606], [1.817, 4.034, 11.624], [0.578, 6.694, 11.73], [-1.401, 4.766, 11.795], [-5.418, 7.348, 11.94], [-1.121, 2.312, 13.143], [-4.022, 5.504, 13.354], [3.726, 3.832, 13.979], [-6.056, 9.708, 13.982], [0.758, 4.586, 14.01], [-3.116, 8.658, 13.954], [-1.197, 6.645, 14.048], [-2.4, 3.947, 14.66], [-5.478, 7.103, 15.136], [-0.766, 2.347, 15.783], [-0.017, 5.515, 16.404], [-2.936, 6.47, 16.387], [-0.98, 8.424, 16.397], [1.99, 3.543, 16.412], [-3.862, 9.386, 16.368], [-7.019, 8.623, 16.999], [-2.309, 3.912, 17.62], [-5.429, 7.024, 18.155], [-4.642, 10.201, 18.785], [0.26, 3.29, 18.807], [2.219, 5.245, 18.81], [-2.697, 8.171, 18.786], [-0.698, 6.233, 18.854], [-3.888, 5.431, 19.415], [-6.94, 8.579, 19.99], [-2.288, 3.85, 20.594]]}}], "notes_on_the_results": {"notes": ["in 1 of its 2 cells the two crystals have mixed, so the interface isn't abrupt: the barrier there is that of the mixed layer found, and not of the contact's own crystal and face, and the interface energy includes the heat of that reaction, as far as this thin cell and short search let it go", "the search could add or remove atoms at the chemical potentials given, as if from a reservoir, and the interface energy includes what that gained; had the two crystals been their only source, with pure elements left over, the same cells would give 0.77 J/m², or less if those elements reacted in turn"]}, "run_times": ["structure search with the learned potential PET-MAD, 2 runs (111 to 126 atoms): 448 to 902 s each on 16 vCPUs (AMD EPYC).", "r²SCAN relaxation in our DFT code, 2 runs (111 to 126 atoms): 160 to 201 s each on 16 vCPUs (AMD EPYC, Intel Xeon).", "r²SCAN single point in our DFT code (126 atoms): 758 s on 16 vCPUs (AMD EPYC).", "r²SCAN single point in our DFT code (111 atoms): 86 s on 16 vCPUs (AMD EPYC)."]}